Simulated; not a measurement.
{"material": "amorphous SiO₂/largely crystalline HfO₂ with an oxide layer of 50% B and 50% Ra", "family": "dipole layers between amorphous silica and largely crystalline hafnia", "design": {"dopant": "Ra", "codopant": "B", "share": 50}, "added_cations_1e14_per_cm2": {"B": 3.63, "Ra": 3.63}, "method": "Learned potentials made this structure. NEP89 quenched the two films, and PET-MAD relaxed them, and then, with every mass set to 25 u, melted the middle of the stack at 5000 K, held it at 3200 K for 4.5 ps, cooled it to 1400 K in 9 ps and then to 100 K, and relaxed it. r²SCAN at 500 eV (PAW, Γ point, dipole correction) then relaxed it for up to 12 steps, towards 0.12 eV/Å. Atoms tagged 0 stayed where the potentials put them, and those tagged 2 moved as one body. The undoped stacks' and crystalline oxides' values were calculated beforehand in the DFT code, with the same PAW files. A threshold shift is the vacuum step of a blank, which is the same stack with a layer of HfO₂, less this stack's.", "check_against_measurements": "This method missed its check: for six elements, differences between mean shifts were 0.32 V off, where 0.25 was allowed and predicting no change gives 0.44. That supports a large change's direction, and not its size. The other quantities are unchecked. No measured shift was compared for B. No measured shift was compared for Ra.", "limits": "There is no silicon channel, gate metal or fixed charge, and the layer was put at the interface by hand. The potentials have no explicit long-range electrostatics. PET-MAD's energies favour large dipoles more than r²SCAN's do, so it probably exaggerates differences between layers. The slab's free faces can set its gap. The melt's height is fixed by an assumed volume for each oxide, which the added thickness mostly repeats.", "note": "This is one small glass. Its step scatters from glass to glass by 0.6 to 1.2 V, depending on the layer, so only the mean of many is a prediction. A state's shares are as the DFT code divides it among the atoms, and another division would give other shares.", "zero_of_the_shifts": "The blank only adds HfO₂ to HfO₂, which should shift nothing, yet its vacuum step lies 0.26 ± 0.05 V from that of the stack with no layer, for an unknown cause. So the zero of these shifts is unsure by about that much, and those from the blank were mostly more negative than the measured ones.", "threshold_shift_of_all_cells_V": {"mean": -0.933, "standard_error": 0.08, "cells": 128, "mean_from_the_stack_with_no_layer": -0.669}, "r2SCAN": {"vacuum_step_hafnia_less_silica_eV": 0.897, "slab_gap_eV": 3.035, "highest_filled_state_shares": {"O": 0.94, "Si": 0.0, "Hf": 0.05, "B": 0.0, "Ra": 0.01}, "lowest_empty_state_shares": {"O": 0.72, "Si": 0.25, "Hf": 0.0, "B": 0.01, "Ra": 0.02}, "threshold_shift_V": -2.067, "largest_force_left_eV_per_angstrom": 0.07, "dopants": {"B": {"effective_coordination_number": 2.72, "oxygen_bond_angstrom": 1.345, "share_of_its_oxygens_on_Si": 0.0, "share_of_its_oxygens_on_Hf": 0.7}, "Ra": {"effective_coordination_number": 6.08, "oxygen_bond_angstrom": 2.774, "share_of_its_oxygens_on_Si": 0.05, "share_of_its_oxygens_on_Hf": 0.8}}, "Si_O_Si_bridges": 48, "oxygens_on_one_Si": 0, "O_O_bonds": 0}, "structure_from_the_learned_potentials": {"cell_angstrom": [10.5, 10.5, 29.0], "elements": "O O O O O Si Si O O O O O O O Si O O Si O O O Si Si Si Si O O Si O O O Si O Si O O O O O O O Si O O O Si O Si O O Si Si O O Si O Si O O Si Si O O O Si O Si O O Si O Si Hf Hf Hf Hf Hf O O O O Hf O O Hf O Hf Hf Hf O O O O Hf O Hf O O O O O O O O O O O O O O O Hf Hf O Hf O Hf O O O Hf O Hf O O O O Hf O Hf O Hf Hf Hf O O O O O O O O O Hf B O B Ra O O B O O O B Ra O Ra O Ra O O", "tags": "111011110011111000011110100010110000011011011000010000010010110001100001212121212122212122111222111222212211211212212212111122111111212212212211111111111111111111", "positions_angstrom": [[2.891, 8.596, 12.432], [2.364, 7.484, 10.12], [2.15, 4.595, 9.849], [6.349, 4.383, 5.561], [7.066, 8.93, 9.192], [3.098, 7.239, 11.54], [1.866, 4.491, 11.433], [4.709, 7.137, 11.325], [3.03, 7.819, 5.914], [0.044, 4.913, 8.292], [10.311, 0.283, 9.777], [8.033, 3.473, 11.927], [8.61, 9.825, 11.528], [6.16, 5.064, 11.342], [2.42, 10.041, 11.822], [4.617, 9.996, 6.082], [5.6, 1.878, 5.568], [1.66, 4.864, 8.348], [2.139, 3.711, 7.316], [2.392, 5.885, 12.138], [7.36, 7.503, 11.332], [6.528, 3.499, 11.269], [2.459, 8.804, 9.182], [7.954, 4.515, 5.826], [6.106, 6.553, 10.76], [3.749, 8.804, 8.263], [10.024, 2.492, 7.247], [2.183, 3.877, 5.695], [6.514, 2.916, 9.757], [4.959, 3.397, 7.641], [0.822, 10.166, 12.163], [9.518, 3.179, 11.284], [3.728, 3.622, 5.265], [8.817, 10.15, 5.962], [9.662, 0.844, 5.23], [1.021, 2.878, 5.1], [1.15, 9.013, 8.26], [5.396, 2.638, 12.091], [6.286, 6.51, 9.149], [2.187, 6.271, 7.753], [0.264, 4.161, 11.701], [3.908, 2.171, 11.533], [5.723, 0.973, 8.04], [9.51, 8.345, 9.661], [2.578, 10.041, 10.212], [6.803, 7.678, 8.113], [1.872, 5.429, 5.286], [10.202, 9.527, 8.744], [5.679, 7.827, 6.944], [3.384, 0.79, 12.248], [5.149, 3.364, 6.013], [10.038, 2.383, 5.62], [9.385, 9.998, 7.463], [8.171, 4.303, 7.441], [5.798, 0.552, 6.458], [4.085, 2.082, 9.905], [9.48, 3.697, 8.189], [8.848, 3.365, 5.08], [9.798, 1.709, 11.92], [4.233, 8.568, 6.749], [8.11, 8.668, 10.436], [9.296, 3.147, 9.697], [7.244, 10.468, 6.079], [8.555, 5.945, 5.309], [9.135, 7.288, 6.028], [2.787, 3.27, 11.952], [5.295, 2.332, 8.822], [8.223, 7.359, 7.387], [0.26, 7.228, 6.206], [1.817, 6.752, 6.242], [8.934, 8.699, 5.227], [10.023, 0.213, 11.365], [1.001, 1.298, 23.484], [7.772, 6.42, 18.501], [3.595, 3.049, 22.399], [2.538, 8.42, 19.634], [8.844, 6.548, 22.376], [3.893, 2.986, 20.289], [2.479, 4.797, 22.104], [6.24, 6.362, 19.924], [7.724, 4.799, 22.091], [8.082, 3.222, 18.635], [4.966, 3.053, 23.873], [7.408, 10.043, 23.909], [6.26, 1.297, 23.495], [9.042, 10.136, 20.075], [3.596, 6.55, 22.396], [7.783, 10.033, 18.286], [8.842, 10.048, 22.375], [2.152, 3.046, 23.92], [1.688, 9.474, 15.158], [0.909, 4.76, 17.728], [1.079, 6.751, 19.953], [6.261, 4.798, 23.493], [10.21, 3.048, 23.851], [1.005, 4.796, 23.486], [3.974, 8.684, 15.39], [9.148, 2.677, 20.22], [4.446, 1.029, 18.015], [5.005, 1.305, 21.914], [5.006, 8.299, 21.912], [7.409, 6.549, 23.907], [2.151, 6.549, 23.913], [9.24, 8.644, 17.896], [7.725, 8.298, 22.088], [10.252, 1.302, 21.894], [4.109, 8.492, 18.228], [1.203, 2.872, 19.67], [10.253, 8.302, 21.896], [3.509, 0.415, 15.655], [1.137, 9.843, 20.207], [6.262, 8.296, 23.491], [0.498, 4.771, 19.808], [7.409, 3.05, 23.909], [1.004, 8.3, 23.484], [3.762, 6.888, 20.26], [3.594, 10.052, 22.396], [4.965, 10.052, 23.868], [6.36, 2.842, 19.71], [2.15, 10.049, 23.917], [5.447, 8.211, 19.834], [6.34, 10.166, 19.69], [4.805, 9.914, 16.896], [1.33, 8.393, 18.004], [10.211, 6.55, 23.85], [4.965, 6.55, 23.872], [3.837, 9.913, 20.326], [10.201, 8.365, 19.689], [3.889, 4.762, 18.116], [5.12, 4.61, 19.564], [8.387, 6.38, 16.465], [0.193, 9.482, 16.511], [8.842, 3.049, 22.376], [5.056, 1.328, 19.873], [2.477, 1.301, 22.101], [10.253, 4.797, 21.898], [7.916, 1.442, 17.772], [2.48, 8.302, 22.103], [5.003, 4.803, 21.913], [6.73, 8.172, 18.195], [10.209, 10.054, 23.85], [7.724, 1.298, 22.098], [9.269, 10.24, 15.362], [0.166, 1.153, 19.797], [3.006, 9.689, 15.275], [9.568, 3.374, 16.998], [9.646, 6.434, 15.928], [2.501, 2.517, 17.196], [10.344, 5.23, 15.706], [9.208, 4.961, 19.012], [10.398, 4.432, 16.858], [0.322, 0.599, 17.828], [5.762, 2.916, 15.197], [3.579, 4.153, 15.072], [4.697, 3.566, 15.097], [8.256, 2.086, 15.128], [6.672, 10.068, 16.393], [7.727, 8.398, 14.625], [8.794, 7.052, 20.191], [2.752, 6.45, 16.439], [10.203, 7.594, 15.525], [6.761, 4.709, 18.109]]}, "structure_after_r2SCAN": {"cell_angstrom": [10.5, 10.5, 29.0], "elements": "O O O O O Si Si O O O O O O O Si O O Si O O O Si Si Si Si O O Si O O O Si O Si O O O O O O O Si O O O Si O Si O O Si Si O O Si O Si O O Si Si O O O Si O Si O O Si O Si Hf Hf Hf Hf Hf O O O O Hf O O Hf O Hf Hf Hf O O O O Hf O Hf O O O O O O O O O O O O O O O Hf Hf O Hf O Hf O O O Hf O Hf O O O O Hf O Hf O Hf Hf Hf O O O O O O O O O Hf B O B Ra O O B O O O B Ra O Ra O Ra O O", "tags": "111011110011111000011110100010110000011011011000010000010010110001100001212121212122212122111222111222212211211212212212111122111111212212212211111111111111111111", "positions_angstrom": [[2.862, 8.531, 12.444], [2.342, 7.464, 10.096], [2.166, 4.559, 9.824], [6.349, 4.383, 5.561], [7.073, 8.942, 9.162], [3.082, 7.21, 11.517], [1.869, 4.462, 11.414], [4.684, 7.144, 11.244], [3.03, 7.819, 5.914], [0.044, 4.913, 8.292], [10.309, 0.289, 9.754], [8.045, 3.504, 11.876], [8.597, 9.839, 11.49], [6.107, 5.056, 11.275], [2.403, 10.006, 11.905], [4.617, 9.996, 6.082], [5.6, 1.878, 5.568], [1.66, 4.864, 8.348], [2.139, 3.711, 7.316], [2.383, 5.853, 12.083], [7.359, 7.486, 11.279], [6.515, 3.506, 11.293], [2.456, 8.809, 9.204], [7.954, 4.515, 5.826], [6.093, 6.551, 10.734], [3.749, 8.804, 8.263], [10.024, 2.492, 7.247], [2.183, 3.877, 5.695], [6.51, 2.912, 9.763], [4.959, 3.397, 7.641], [0.788, 10.126, 12.142], [9.514, 3.179, 11.251], [3.728, 3.622, 5.265], [8.817, 10.15, 5.962], [9.662, 0.844, 5.23], [1.021, 2.878, 5.1], [1.15, 9.013, 8.26], [5.391, 2.608, 12.071], [6.277, 6.507, 9.115], [2.187, 6.271, 7.753], [0.261, 4.161, 11.654], [3.909, 2.14, 11.535], [5.723, 0.973, 8.04], [9.508, 8.338, 9.647], [2.568, 10.001, 10.27], [6.803, 7.678, 8.113], [1.872, 5.429, 5.286], [10.202, 9.527, 8.744], [5.679, 7.827, 6.944], [3.409, 0.754, 12.229], [5.149, 3.364, 6.013], [10.038, 2.383, 5.62], [9.385, 9.998, 7.463], [8.171, 4.303, 7.441], [5.798, 0.552, 6.458], [4.076, 2.064, 9.894], [9.48, 3.697, 8.189], [8.848, 3.365, 5.08], [9.81, 1.72, 11.875], [4.233, 8.568, 6.749], [8.106, 8.664, 10.423], [9.297, 3.12, 9.664], [7.244, 10.468, 6.079], [8.555, 5.945, 5.309], [9.135, 7.288, 6.028], [2.766, 3.227, 11.927], [5.297, 2.333, 8.84], [8.223, 7.359, 7.387], [0.26, 7.228, 6.206], [1.817, 6.752, 6.242], [8.934, 8.699, 5.227], [10.021, 0.219, 11.348], [1.569, 2.268, 23.16], [8.338, 7.379, 18.205], [4.164, 4.019, 22.075], [3.089, 9.382, 19.312], [9.412, 7.519, 22.051], [4.444, 3.965, 19.959], [3.048, 5.767, 21.779], [6.806, 7.342, 19.613], [8.292, 5.77, 21.767], [8.638, 4.2, 18.348], [5.535, 4.023, 23.548], [7.977, 11.013, 23.585], [6.829, 2.267, 23.171], [9.595, 11.109, 19.754], [4.165, 7.52, 22.072], [8.326, 11.011, 17.998], [9.41, 11.018, 22.05], [2.721, 4.016, 23.596], [2.257, 10.389, 14.716], [1.394, 5.769, 17.404], [1.632, 7.729, 19.657], [6.829, 5.768, 23.168], [10.779, 4.018, 23.526], [1.574, 5.766, 23.161], [4.576, 9.716, 15.007], [9.697, 3.627, 19.911], [4.969, 2.035, 17.693], [5.574, 2.275, 21.589], [5.574, 9.269, 21.588], [7.978, 7.519, 23.582], [2.72, 7.519, 23.588], [9.792, 9.646, 17.556], [8.294, 9.268, 21.764], [10.821, 2.272, 21.57], [4.644, 9.469, 17.898], [1.747, 3.853, 19.347], [10.822, 9.272, 21.572], [3.992, 1.423, 15.326], [1.695, 10.821, 19.885], [6.831, 9.266, 23.166], [1.062, 5.759, 19.489], [7.977, 4.02, 23.584], [1.573, 9.27, 23.159], [4.331, 7.861, 19.943], [4.162, 11.022, 22.071], [5.533, 11.022, 23.543], [6.896, 3.805, 19.37], [2.719, 11.019, 23.592], [6.0, 9.178, 19.501], [6.872, 11.125, 19.366], [5.287, 10.922, 16.604], [1.872, 9.358, 17.69], [10.78, 7.52, 23.526], [5.533, 7.52, 23.548], [4.393, 10.882, 20.001], [10.76, 9.353, 19.351], [4.455, 5.794, 17.796], [5.668, 5.599, 19.236], [9.04, 7.292, 16.211], [0.758, 10.448, 16.164], [9.41, 4.019, 22.052], [5.583, 2.312, 19.55], [3.046, 2.271, 21.776], [10.822, 5.767, 21.574], [8.51, 2.404, 17.517], [3.048, 9.272, 21.778], [5.572, 5.773, 21.588], [7.28, 9.125, 17.82], [10.777, 11.024, 23.525], [8.293, 2.268, 21.773], [9.804, 11.128, 15.062], [0.73, 2.127, 19.461], [3.565, 10.684, 14.897], [10.054, 4.376, 16.673], [10.272, 7.362, 15.603], [3.065, 3.601, 16.882], [10.938, 6.157, 15.324], [9.742, 5.925, 18.773], [10.911, 5.4, 16.516], [0.923, 1.553, 17.494], [6.463, 4.402, 14.154], [4.127, 5.207, 14.631], [5.299, 4.803, 14.397], [8.621, 2.906, 14.94], [7.151, 11.158, 16.138], [8.113, 9.238, 14.641], [9.348, 8.057, 19.862], [3.2, 7.47, 16.043], [10.824, 8.525, 15.23], [7.31, 5.685, 17.787]]}, "run_times": ["melt and quench of 2 cells with the learned potential PET-MAD, 64 runs (162 atoms): 3,363 to 5,382 s each on 4 vCPUs (AMD EPYC).", "r²SCAN relaxation, 128 runs (162 atoms): 277 to 1,927 s each on 16 vCPUs (AMD EPYC, Intel Xeon).", "HSE06 single point, 4 runs (162 atoms): 402 to 919 s each on 16 vCPUs (AMD EPYC, Intel Xeon)."]}